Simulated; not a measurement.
{"formula": "MgTi8O16", "space_group": "P1", "property": "electric field gradients and quadrupole couplings", "method": {"name": "r²SCAN+U (U = 1.4 eV on Ti)", "program": "dft", "known_error": "In our tests on 74 crystals, none a known magnet or with a U, 83 quadrupole couplings lay typically 10% from the measured ones, but small ones can be far off, and in four salts with nearly degenerate d orbitals Fe's Mössbauer splittings were mostly 1.6 to 3 times too large."}, "notes": ["The gradients are for atoms at rest. Vzz is the tensor's principal value of largest size. A coupling is the size of eQVzz/h, for the isotope's tabulated quadrupole moment Q (Stone, IAEA, INDC(NDS)-0833, 2021). A site's number counts its element's sites in the structure's order.", "The gradients are those of the magnetic state, whose order, uneven filling of the orbitals or slight distortion can give a site a gradient or an asymmetry that the structure's symmetry forbids. Where it makes a site's atoms differ, the largest is given. An NQR line leaves out the hyperfine field of that order, which would split it.", "The remaining notes are on the crystal's structure and ground state.", "r²SCAN+U can choose the wrong magnetic order, or give one to a crystal that really has none.", "A U can give moments to a compound with one d electron that really has none, as it does the metal SrVO₃, and VO₂, whose ions really pair."], "caution": "Some of these results are doubtful; see the notes after them.", "structure": {"cell": {"a": 5.18, "b": 5.609, "c": 9.327, "alpha": 88, "beta": 88.44, "gamma": 88.86}, "sites": [["Mg", "1a", 0.0053, 0.0032, -0.003], ["Ti", "1a", 0.1546, 0.695, 0.7562], ["Ti", "1a", 0.1611, 0.2163, 0.536], ["Ti", "1a", 0.398, 0.7384, 0.2684], ["Ti", "1a", 0.4486, 0.2617, 0.0321], ["Ti", "1a", 0.6375, 0.0108, 0.7685], ["Ti", "1a", 0.6467, 0.5223, 0.5282], ["Ti", "1a", 0.8928, 0.0298, 0.2945], ["Ti", "1a", 0.907, 0.5045, 0.0349], ["O", "1a", 0.0818, 0.7636, 0.1624], ["O", "1a", 0.0813, 0.2434, 0.138], ["O", "1a", 0.2189, 0.9871, 0.3895], ["O", "1a", 0.2422, 0.4882, 0.9108], ["O", "1a", 0.3419, 0.9946, 0.895], ["O", "1a", 0.3486, 0.4935, 0.4079], ["O", "1a", 0.4783, 0.2472, 0.6262], ["O", "1a", 0.4831, 0.7322, 0.6649], ["O", "1a", 0.5822, 0.5392, 0.1369], ["O", "1a", 0.5996, 0.0233, 0.1682], ["O", "1a", 0.7159, 0.7797, 0.3932], ["O", "1a", 0.7649, 0.2592, 0.914], ["O", "1a", 0.8534, 0.7585, 0.8888], ["O", "1a", 0.8461, 0.2798, 0.416], ["O", "1a", 0.9845, 0.5012, 0.6321], ["O", "1a", 0.9983, 0.0012, 0.665]], "relaxed_in": "r²SCAN+U (U = 1.4 eV on Ti)", "starting_structure": "a calculated one from the Materials Project"}, "values": {"sites": {"Mg": {"Vzz_1e21_V_per_m2": -2.09, "asymmetry": 0.67, "isotope": "25Mg", "quadrupole_coupling_size_MHz": 10.0, "highest_NQR_line_MHz": 2.8}, "Ti1": {"Vzz_1e21_V_per_m2": 5.27, "asymmetry": 0.48, "Vzz_axis": "at 26° to its shortest bond (to O)", "isotope": "49Ti", "quadrupole_coupling_size_MHz": 31.5, "highest_NQR_line_MHz": 6.59}, "Ti2": {"Vzz_1e21_V_per_m2": -3.52, "asymmetry": 0.3, "Vzz_axis": "at 79° to its shortest bond (to O)", "isotope": "49Ti", "quadrupole_coupling_size_MHz": 21.0, "highest_NQR_line_MHz": 4.46}, "Ti3": {"Vzz_1e21_V_per_m2": 2.58, "asymmetry": 0.07, "Vzz_axis": "at 59° to its shortest bond (to O)", "isotope": "49Ti", "quadrupole_coupling_size_MHz": 15.4, "highest_NQR_line_MHz": 3.3}, "Ti4": {"Vzz_1e21_V_per_m2": 3.73, "asymmetry": 0.55, "Vzz_axis": "at 67° to its shortest bond (to O)", "isotope": "49Ti", "quadrupole_coupling_size_MHz": 22.3, "highest_NQR_line_MHz": 4.62}, "Ti5": {"Vzz_1e21_V_per_m2": 4.07, "asymmetry": 0.59, "Vzz_axis": "at 15° to its shortest bond (to O)", "isotope": "49Ti", "quadrupole_coupling_size_MHz": 24.3, "highest_NQR_line_MHz": 5.03}, "Ti6": {"Vzz_1e21_V_per_m2": -1.36, "asymmetry": 0.88, "Vzz_axis": "towards a neighbouring O", "isotope": "49Ti", "quadrupole_coupling_size_MHz": 8.1, "highest_NQR_line_MHz": 1.59}, "Ti7": {"Vzz_1e21_V_per_m2": -4.65, "asymmetry": 0.24, "Vzz_axis": "at 51° to its shortest bond (to O)", "isotope": "49Ti", "quadrupole_coupling_size_MHz": 27.8, "highest_NQR_line_MHz": 5.92}, "Ti8": {"Vzz_1e21_V_per_m2": 3.21, "asymmetry": 0.42, "Vzz_axis": "at 81° to its shortest bond (to O)", "isotope": "49Ti", "quadrupole_coupling_size_MHz": 19.2, "highest_NQR_line_MHz": 4.04}, "O1": {"Vzz_1e21_V_per_m2": -2.8, "asymmetry": 0.91, "isotope": "17O", "quadrupole_coupling_size_MHz": 1.73, "highest_NQR_line_MHz": 0.464}, "O2": {"Vzz_1e21_V_per_m2": 3.18, "asymmetry": 0.78, "isotope": "17O", "quadrupole_coupling_size_MHz": 1.97, "highest_NQR_line_MHz": 0.539}, "O3": {"Vzz_1e21_V_per_m2": 2.87, "asymmetry": 0.85, "isotope": "17O", "quadrupole_coupling_size_MHz": 1.77, "highest_NQR_line_MHz": 0.481}, "O4": {"Vzz_1e21_V_per_m2": -2.6, "asymmetry": 0.76, "isotope": "17O", "quadrupole_coupling_size_MHz": 1.61, "highest_NQR_line_MHz": 0.443}, "O5": {"Vzz_1e21_V_per_m2": 4.07, "asymmetry": 0.91, "isotope": "17O", "quadrupole_coupling_size_MHz": 2.52, "highest_NQR_line_MHz": 0.676}, "O6": {"Vzz_1e21_V_per_m2": -2.54, "asymmetry": 0.88, "isotope": "17O", "quadrupole_coupling_size_MHz": 1.57, "highest_NQR_line_MHz": 0.424}, "O7": {"Vzz_1e21_V_per_m2": -1.85, "asymmetry": 0.97, "isotope": "17O", "quadrupole_coupling_size_MHz": 1.15, "highest_NQR_line_MHz": 0.305}, "O8": {"Vzz_1e21_V_per_m2": -2.62, "asymmetry": 0.96, "isotope": "17O", "quadrupole_coupling_size_MHz": 1.62, "highest_NQR_line_MHz": 0.431}, "O9": {"Vzz_1e21_V_per_m2": -2.24, "asymmetry": 0.89, "isotope": "17O", "quadrupole_coupling_size_MHz": 1.39, "highest_NQR_line_MHz": 0.373}, "O10": {"Vzz_1e21_V_per_m2": -2.8, "asymmetry": 0.19, "isotope": "17O", "quadrupole_coupling_size_MHz": 1.73, "highest_NQR_line_MHz": 0.517}, "O11": {"Vzz_1e21_V_per_m2": -2.47, "asymmetry": 0.72, "isotope": "17O", "quadrupole_coupling_size_MHz": 1.53, "highest_NQR_line_MHz": 0.423}, "O12": {"Vzz_1e21_V_per_m2": 2.18, "asymmetry": 0.87, "isotope": "17O", "quadrupole_coupling_size_MHz": 1.35, "highest_NQR_line_MHz": 0.364}, "O13": {"Vzz_1e21_V_per_m2": -1.95, "asymmetry": 0.54, "isotope": "17O", "quadrupole_coupling_size_MHz": 1.21, "highest_NQR_line_MHz": 0.344}, "O14": {"Vzz_1e21_V_per_m2": -2.53, "asymmetry": 0.64, "isotope": "17O", "quadrupole_coupling_size_MHz": 1.57, "highest_NQR_line_MHz": 0.44}, "O15": {"Vzz_1e21_V_per_m2": -3.0, "asymmetry": 0.62, "isotope": "17O", "quadrupole_coupling_size_MHz": 1.86, "highest_NQR_line_MHz": 0.523}, "O16": {"Vzz_1e21_V_per_m2": -2.88, "asymmetry": 0.71, "isotope": "17O", "quadrupole_coupling_size_MHz": 1.79, "highest_NQR_line_MHz": 0.495}}}, "ground_state": {"method": "r²SCAN+U", "program": "dft", "energy_above_hull_meV_per_atom": 56, "magnetic_order": "ferromagnetic", "kind_of_order_is_decided_in_this_method": false}, "notes_on_the_results": {"notes": ["Where the asymmetry is near 1, Vzz's sign and axis say little.", "The remaining notes are on the crystal's structure and ground state.", "The magnetic order is undecided, since the lowest states are too close to rank with confidence.", "The electrons with a U may settle in several states, and this is the lowest that a search found in this cell."]}, "run_times": {"this_property": ["r²SCAN+U single point with electric field gradients (25 atoms, 147 k-points, spin-polarised): 2.0 min on 16 vCPUs (AMD EPYC)."]}}